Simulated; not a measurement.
{"material": "amorphous SiO₂/largely crystalline HfO₂ with an oxide layer of Nd, at 3.6×10¹⁴ cations/cm²", "family": "thinner and thicker dipole layers between amorphous silica and largely crystalline hafnia", "design": {"dopant": "Nd", "codopant": null, "share": 50, "cations": 4}, "added_cations_1e14_per_cm2": {"Nd": 3.63}, "method": "Learned potentials made this structure. NEP89 quenched the two films, and PET-MAD relaxed them, and then, with every mass set to 25 u, melted the middle of the stack at 5000 K, held it at 3200 K for 4.5 ps, cooled it to 1400 K in 9 ps and then to 100 K, and relaxed it. r²SCAN in our DFT code at 500 eV (PAW, Γ point, dipole correction) then relaxed it for up to 12 steps, towards 0.12 eV/Å. Atoms tagged 0 stayed where the potentials put them, and those tagged 2 moved as one body. The undoped stacks' and crystalline oxides' values were calculated beforehand in our DFT code, with the same PAW files. A threshold shift is the vacuum step of a blank, which is the same stack with a layer of HfO₂, less this stack's. The learned potential is poor for open 4f shells, so it melted La in place of Nd, and only the DFT relaxation tells the two apart. There Nd is trivalent, with its 4f electrons held in the core, so their levels are left out of the gap. The blank's layer has as many cations as this one. What HSE06 adds to the blank is taken from a blank with eight. No cell was tested for whether bonds still join the silica to the hafnia.", "check_against_measurements": "At this dose the method failed its check. With La, Al and Y, mean shifts from the blank were 0.165 V off, where predicting no shift gives 0.166, though the three came out in the measured order. From the stack with no layer, which wasn't the check's zero, they were 0.05 V off. The measured values were interpolated or scaled from other doses, and the other elements and quantities are unchecked at this one. No measured shift was compared for Nd.", "limits": "There is no silicon channel, gate metal or fixed charge, and the layer was put at the interface by hand. The potentials have no explicit long-range electrostatics. PET-MAD's energies favour large dipoles more than r²SCAN's do, so it probably exaggerates differences between layers. The slab's free faces can set its gap. The melt's height is fixed by an assumed volume for each oxide, which the added thickness mostly repeats.", "note": "This is one small glass. Its step scatters from glass to glass by 0.6 to 1.2 V, depending on the layer, so only the mean of many is a prediction. A state's shares are as our DFT code divides it among the atoms, and another division would give other shares.", "caution": "Some of these results are doubtful; see the notes after them.", "zero_of_the_shifts": "The blank only adds HfO₂ to HfO₂, which should shift nothing, yet its vacuum step lies 0.21 ± 0.05 V from that of the stack with no layer, for an unknown cause. So the zero of these shifts is unsure by about that much, and those from the blank were mostly more negative than the measured ones.", "threshold_shift_of_all_cells_V": {"mean": -0.3, "standard_error": 0.073, "cells": 127, "mean_from_the_stack_with_no_layer": -0.086}, "r2SCAN": {"vacuum_step_hafnia_less_silica_eV": -1.031, "slab_gap_eV": 4.105, "highest_filled_state_shares": {"Si": 0.03, "O": 0.94, "Hf": 0.02, "Nd": 0.01}, "lowest_empty_state_shares": {"Si": 0.0, "O": 0.4, "Hf": 0.58, "Nd": 0.01}, "threshold_shift_V": -0.15, "largest_force_left_eV_per_angstrom": 0.08, "dopants": {"Nd": {"effective_coordination_number": 5.37, "oxygen_bond_angstrom": 2.383, "share_of_its_oxygens_on_Si": 0.55, "share_of_its_oxygens_on_Hf": 0.45}}, "Si_O_Si_bridges": 43, "oxygens_on_one_Si": 10, "O_O_bonds": 0}, "structure_from_the_learned_potentials": {"cell_angstrom": [10.5, 10.5, 28.0], "elements": "Si O O O O O O O O O Si Si O Si O O O O O Si O O Si Si Si O O Si O O O O O Si Si Si Si O O O Si O Si O O Si O Si O O O O O O O Si Si O O Si O Si Si O O Si O O O O O Si Hf Hf O Hf Hf O O O Hf O Hf O O O O O O O O O O O Hf Hf O O O O O O O O O O O Hf O O O Hf O Hf Hf O Hf O O Hf O Hf Hf O O Hf O O Hf O O Hf Hf O Hf O O O Hf O Hf O O Hf O Nd Nd O O O O O Nd Nd", "tags": "0100100000001111101000011001101000111101010101101010101100100110000111101112121222122222222111221122211212211212121112121222111221112121111212211111111111", "positions_angstrom": [[1.001, 0.464, 6.357], [0.825, 9.174, 10.065], [0.733, 9.462, 5.731], [10.414, 1.648, 6.016], [2.809, 8.559, 11.91], [9.079, 9.995, 8.695], [3.467, 5.588, 7.57], [7.79, 6.24, 5.369], [2.524, 7.428, 5.744], [0.857, 7.606, 7.682], [3.625, 1.691, 6.821], [9.263, 5.832, 5.952], [5.498, 1.46, 10.604], [4.169, 9.544, 11.782], [2.116, 1.581, 16.94], [7.234, 4.196, 12.587], [4.83, 6.1, 12.037], [1.061, 4.887, 7.919], [0.89, 10.358, 12.384], [0.24, 6.236, 8.312], [2.949, 3.075, 7.308], [9.174, 3.035, 8.049], [0.988, 7.881, 6.08], [7.89, 5.17, 11.513], [2.36, 3.834, 11.349], [4.939, 6.402, 5.421], [7.831, 2.153, 5.991], [0.37, 1.355, 11.827], [0.061, 6.354, 9.892], [4.55, 7.909, 7.501], [4.094, 0.286, 12.735], [6.599, 3.22, 8.049], [0.977, 0.293, 7.963], [2.572, 4.368, 8.182], [7.131, 1.015, 11.012], [0.067, 10.37, 9.235], [0.225, 6.167, 11.466], [7.552, 9.898, 10.677], [10.41, 6.859, 5.36], [5.452, 8.585, 12.096], [3.802, 6.824, 6.536], [7.907, 2.19, 10.173], [9.294, 2.764, 6.425], [7.951, 4.731, 9.931], [5.089, 1.95, 6.153], [5.808, 7.167, 11.396], [2.743, 4.055, 9.77], [7.906, 3.385, 9.026], [7.188, 1.086, 12.622], [3.947, 0.714, 8.054], [4.804, 1.972, 17.269], [9.305, 6.053, 7.576], [10.403, 1.067, 10.294], [6.349, 5.993, 7.531], [9.458, 5.373, 12.094], [3.592, 1.5, 16.227], [7.565, 9.588, 9.025], [6.233, 4.165, 5.594], [0.463, 7.616, 12.158], [6.339, 5.727, 5.924], [6.504, 0.295, 8.799], [4.96, 0.5, 9.337], [1.248, 8.97, 11.623], [2.498, 0.951, 5.909], [7.126, 8.416, 8.006], [6.422, 2.822, 6.462], [9.533, 4.225, 5.7], [7.357, 6.708, 11.6], [5.61, 7.242, 9.791], [3.544, 3.885, 12.401], [4.217, 9.824, 10.155], [5.906, 7.376, 8.236], [8.568, 8.972, 17.709], [0.348, 3.222, 17.045], [6.672, 9.273, 16.593], [8.802, 6.983, 22.212], [5.419, 6.145, 18.776], [1.799, 8.238, 20.627], [2.103, 7.099, 17.418], [1.802, 0.263, 20.822], [3.551, 9.65, 21.111], [5.301, 8.238, 20.629], [6.493, 3.346, 17.181], [0.054, 5.834, 22.635], [3.551, 3.027, 22.582], [8.802, 5.511, 20.826], [0.052, 8.273, 22.584], [5.3, 2.987, 20.626], [7.047, 3.026, 22.582], [7.051, 8.276, 22.587], [3.553, 0.587, 22.636], [0.201, 1.886, 18.549], [3.585, 10.202, 18.887], [9.857, 7.363, 17.983], [3.552, 4.398, 21.111], [0.052, 9.648, 21.114], [6.834, 1.78, 18.465], [6.989, 4.735, 18.955], [0.052, 3.025, 22.58], [7.05, 0.586, 22.64], [1.802, 2.988, 20.626], [4.729, 7.741, 17.642], [8.636, 3.564, 17.373], [3.552, 5.836, 22.638], [3.716, 2.319, 14.899], [8.801, 8.238, 20.629], [5.303, 0.262, 20.822], [0.368, 7.488, 16.171], [6.981, 2.775, 15.325], [5.3, 5.512, 20.823], [3.7, 5.101, 19.091], [7.051, 9.649, 21.116], [10.224, 9.938, 18.987], [1.803, 6.983, 22.209], [8.78, 1.295, 18.872], [0.002, 4.733, 18.871], [6.258, 7.285, 16.202], [8.8, 0.262, 20.827], [4.069, 10.37, 16.26], [5.302, 1.734, 22.21], [5.494, 5.239, 16.979], [8.801, 1.734, 22.211], [5.301, 6.984, 22.212], [7.05, 5.837, 22.636], [7.769, 5.959, 15.893], [3.265, 8.421, 16.31], [7.216, 9.909, 19.029], [0.052, 0.586, 22.636], [1.803, 1.735, 22.209], [7.276, 7.174, 18.129], [10.11, 2.543, 15.359], [1.87, 5.512, 18.477], [7.05, 4.399, 21.111], [10.281, 5.489, 16.208], [0.052, 4.399, 21.11], [8.792, 0.47, 17.074], [1.464, 9.403, 16.871], [4.645, 7.454, 15.027], [8.748, 5.629, 17.867], [1.804, 5.513, 20.819], [1.582, 0.2, 18.347], [3.548, 8.277, 22.581], [8.801, 2.988, 20.627], [5.496, 0.094, 18.022], [1.515, 2.494, 11.591], [3.294, 6.133, 13.531], [8.716, 4.253, 14.504], [1.518, 5.23, 11.806], [9.787, 1.816, 12.879], [9.341, 8.708, 15.76], [2.03, 4.232, 17.061], [1.961, 7.625, 14.894], [8.795, 0.707, 14.662], [5.162, 2.306, 13.152]]}, "structure_after_r2SCAN": {"cell_angstrom": [10.5, 10.5, 28.0], "elements": "Si O O O O O O O O O Si Si O Si O O O O O Si O O Si Si Si O O Si O O O O O Si Si Si Si O O O Si O Si O O Si O Si O O O O O O O Si Si O O Si O Si Si O O Si O O O O O Si Hf Hf O Hf Hf O O O Hf O Hf O O O O O O O O O O O Hf Hf O O O O O O O O O O O Hf O O O Hf O Hf Hf O Hf O O Hf O Hf Hf O O Hf O O Hf O O Hf Hf O Hf O O O Hf O Hf O O Hf O Nd Nd O O O O O Nd Nd", "tags": "0100100000001111101000011001101000111101010101101010101100100110000111101112121222122222222111221122211212211212121112121222111221112121111212211111111111", "positions_angstrom": [[1.001, 0.464, 6.357], [0.823, 9.144, 10.038], [0.733, 9.462, 5.731], [10.414, 1.648, 6.016], [2.815, 8.528, 11.874], [9.079, 9.995, 8.695], [3.467, 5.588, 7.57], [7.79, 6.24, 5.369], [2.524, 7.428, 5.744], [0.857, 7.606, 7.682], [3.625, 1.691, 6.821], [9.263, 5.832, 5.952], [5.476, 1.496, 10.566], [4.158, 9.561, 11.767], [1.8, 1.727, 16.642], [7.104, 4.209, 12.427], [4.846, 6.176, 12.069], [1.061, 4.887, 7.919], [0.943, 10.358, 12.338], [0.24, 6.236, 8.312], [2.949, 3.075, 7.308], [9.174, 3.035, 8.049], [0.988, 7.881, 6.08], [7.833, 5.206, 11.435], [2.324, 3.851, 11.328], [4.939, 6.402, 5.421], [7.831, 2.153, 5.991], [0.385, 1.334, 11.775], [0.01, 6.357, 9.88], [4.55, 7.909, 7.501], [4.057, 0.317, 12.694], [6.599, 3.22, 8.049], [0.977, 0.293, 7.963], [2.572, 4.368, 8.182], [7.103, 1.036, 10.991], [0.075, 10.348, 9.22], [0.156, 6.17, 11.453], [7.553, 9.923, 10.673], [10.41, 6.859, 5.36], [5.485, 8.658, 12.056], [3.802, 6.824, 6.536], [7.907, 2.204, 10.176], [9.294, 2.764, 6.425], [7.946, 4.766, 9.866], [5.089, 1.95, 6.153], [5.802, 7.22, 11.384], [2.729, 4.051, 9.759], [7.906, 3.385, 9.026], [7.07, 1.11, 12.602], [3.947, 0.714, 8.054], [4.454, 2.118, 17.027], [9.305, 6.053, 7.576], [10.468, 1.078, 10.23], [6.349, 5.993, 7.531], [9.385, 5.377, 12.076], [3.281, 1.655, 15.942], [7.565, 9.588, 9.025], [6.233, 4.165, 5.594], [0.414, 7.625, 12.12], [6.339, 5.727, 5.924], [6.504, 0.295, 8.799], [4.954, 0.502, 9.328], [1.253, 8.955, 11.594], [2.498, 0.951, 5.909], [7.126, 8.416, 8.006], [6.422, 2.822, 6.462], [9.533, 4.225, 5.7], [7.358, 6.761, 11.541], [5.575, 7.254, 9.782], [3.538, 3.979, 12.326], [4.201, 9.833, 10.139], [5.906, 7.376, 8.236], [8.294, 9.092, 17.4], [0.074, 3.349, 16.763], [6.393, 9.451, 16.251], [8.478, 7.099, 21.856], [5.095, 6.322, 18.435], [1.474, 8.353, 20.272], [1.799, 7.267, 17.103], [1.477, 0.379, 20.467], [3.226, 9.766, 20.756], [4.976, 8.354, 20.274], [6.12, 3.489, 16.894], [-0.27, 5.949, 22.28], [3.226, 3.142, 22.227], [8.477, 5.627, 20.47], [-0.273, 8.389, 22.229], [4.975, 3.103, 20.271], [6.722, 3.141, 22.226], [6.726, 8.392, 22.232], [3.228, 0.702, 22.28], [-0.13, 2.002, 18.247], [3.242, 10.304, 18.544], [9.58, 7.479, 17.625], [3.227, 4.514, 20.756], [-0.273, 9.764, 20.758], [6.527, 1.898, 18.126], [6.657, 4.879, 18.616], [-0.273, 3.141, 22.225], [6.726, 0.702, 22.285], [1.477, 3.104, 20.271], [4.461, 7.948, 17.326], [8.287, 3.733, 16.992], [3.227, 5.952, 22.283], [3.449, 2.476, 14.628], [8.476, 8.354, 20.274], [4.978, 0.378, 20.466], [0.082, 7.597, 15.807], [6.564, 2.932, 15.045], [4.976, 5.628, 20.467], [3.372, 5.297, 18.753], [6.726, 9.764, 20.76], [9.907, 10.033, 18.645], [1.478, 7.099, 21.854], [8.452, 1.413, 18.541], [-0.318, 4.846, 18.526], [5.993, 7.47, 15.869], [8.476, 0.377, 20.471], [3.772, 10.534, 15.96], [4.977, 1.849, 21.854], [5.174, 5.422, 16.638], [8.476, 1.85, 21.856], [4.976, 7.099, 21.856], [6.725, 5.953, 22.28], [7.483, 6.115, 15.585], [2.966, 8.578, 16.005], [6.91, 10.023, 18.688], [-0.273, 0.702, 22.281], [1.478, 1.851, 21.854], [6.982, 7.322, 17.796], [9.813, 2.624, 15.123], [1.538, 5.689, 18.158], [6.725, 4.515, 20.756], [9.992, 5.602, 15.853], [-0.272, 4.515, 20.755], [8.496, 0.586, 16.766], [1.146, 9.558, 16.506], [4.364, 7.641, 14.743], [8.426, 5.764, 17.527], [1.479, 5.629, 20.464], [1.253, 0.321, 18.007], [3.223, 8.393, 22.226], [8.476, 3.103, 20.272], [5.189, 0.214, 17.684], [1.507, 2.507, 11.606], [3.154, 6.187, 13.384], [8.417, 4.296, 14.384], [1.451, 5.233, 11.773], [9.696, 1.73, 12.709], [9.056, 8.857, 15.417], [1.744, 4.389, 16.774], [1.712, 7.703, 14.602], [8.625, 0.682, 14.418], [5.069, 2.369, 13.053]]}, "notes_on_the_results": {"known_limit": "Where our DFT code holds a lanthanide's 4f shell in the core, it uses pslibrary's PAW files with an added f projector. That projector was set by agreement with VASP, so a repeat in VASP isn't wholly independent. "}, "run_times": ["melt and quench of 2 cells with the learned potential PET-MAD, 64 runs (154 atoms): 2,499 to 5,071 s each on 4 vCPUs (AMD EPYC, Intel Xeon).", "r²SCAN relaxation in our DFT code, 127 runs (154 atoms): 107 to 627 s each on 16 vCPUs (AMD EPYC, Intel Xeon).", "HSE06 single point in our DFT code, 4 runs (154 atoms): 523 to 857 s each on 16 vCPUs (AMD EPYC, Intel Xeon)."]}